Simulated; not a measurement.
{"formula": "CaLaPd2P2", "space_group": "P6_3/mmc", "property": "Bader charges", "method": {"name": "r²SCAN, with Bader's analysis of the density", "program": "our DFT code", "known_error": "In our tests on over 100 crystals, our DFT code's and VASP's mean charges of an element differed by 0.01 e in the median, and by about 0.3 e at most, in perchlorates, where our DFT code's match a calculation with all the electrons."}, "notes": ["A Bader charge is not an oxidation state: in a salt it's usually smaller, and in an alloy it also counts how the atoms share the space.", "Our own script averages the atoms' charges, and gives any maximum of the density on a bond between two like atoms of a non-metal or metalloid to those atoms.", "Electrons between the atoms, as in an electride, count as an atom's unless the density has a maximum there."], "values": {"mean_charges_e": {"Ca": 1.45, "La": 1.68, "Pd": -0.59, "P": -0.98}, "mean_basin_volumes_Å3": {"Ca": 13.4, "La": 20.7, "Pd": 21.6, "P": 22.6}}, "structure": {"cell": {"a": 4.173, "c": 16.259}, "sites": [["Ca", "2b", 0, 0, 0.25], ["La", "2a", 0, 0, 0], ["Pd", "4f", "1/3", "2/3", 0.132], ["P", "4f", "1/3", "2/3", 0.6221]], "relaxed_in": "r²SCAN", "starting_structure": "a calculated one, made by putting other elements into a structure from the Materials Project or the Crystallography Open Database and relaxing it with the learned potential PET-OMat"}, "ground_state": {"method": "r²SCAN", "program": "our DFT code", "energy_above_hull_meV_per_atom": 0, "magnetic_order": "none"}, "run_times": {"this_property": ["Our DFT code, r²SCAN single point with Bader charges (12 atoms, 432 k-points): 26 s on 4 vCPUs (AMD EPYC)."]}}